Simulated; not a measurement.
{"film": "amorphous In–Ga–Zn oxide (In:Ga:Zn = 3:2:1)", "defect": "one added H", "method": "Plane-wave PAW DFT in VASP 6.6.1, with the potentials In_d, Ga_d_GW, Zn, O and H, at 450 eV, in a periodic amorphous cell of about 72 metal atoms, made self-consistent at the one k-point (¼, ¼, ¼). Each run begins with a rough one in PBEsol, which in a charged cell gives a BRMIX warning, as it starts from neutral atoms. Every run is a single point at a structure that r²SCAN relaxed in our DFT code, in a cell that a learned potential had quenched. A defect's structure is a minimum from a search about one site. It needn't be the lowest there, nor its charge the stable one. The cell has one defect for about 100 O, and a uniform background cancels any charge. Its O are matched to the perfect film's by the least movement, which also names any vacant site, and a distance from the defect is from the nearest of that site and its H. The O K edge is the absorption of X-rays by one O's 1s electron, in the dipole approximation, as the mean of three polarisations. The cell is made self-consistent, without spin, with a whole 1s electron or half of one taken from that O and from the cell, in the meta-GGA r²SCAN or LAK. With that density held, the empty levels are found at four special k-points. A line's energy is its level, plus the cost in total energy of the whole hole in the same functional, plus one constant for each method, which puts crystalline ZnO's highest peak at 537.6 eV, the median of seven published spectra, which span 1.1 eV. Lines are Gaussians, 1 eV wide at half height, and there are no vibrations or excitations of a second electron. Everything is for 528 to 548 eV. The edge is where the cross-section first reaches 0.25 Mb, the mean energy is weighted by it, and a peak is a maximum that stands out by 3% of the highest. An initial-state shift is the depth of r²SCAN's 1s level with no hole, less the mean in the perfect cell. For that, the levels of the half of the atoms that lie furthest from the defect are aligned with the perfect cell's. The O is the hydroxyl's, or at a vacancy the one within 4 Å whose level the vacancy changes most, up or down. It's compared with the O at the same site of the perfect film. A film's spectrum would be the mean over all its O. The initial-state shifts aren't corrected for the charged defect's periodic images or background. In, Ga and Zn count as bonded to O within 2.65, 2.35 and 2.5 Å, and to H within 2.45, 2.2 and 2.25, and H to O within 1.3.", "film's_making": "The film is modelled by 8 cubic, periodic and stoichiometric cells of 174 atoms, with no surface and no hydrogen of their own. A learned potential cooled each from a melt, at 10 K/ps from 1,900 to 700 K, at no pressure. r²SCAN relaxed the cells to zero pressure, though a cube keeps a shear stress of about 1 GPa, and aged them: it put a vacancy (neutral, and +2) or a proton at each O, or a hydride beside each metal atom, relaxed, undid that and relaxed again, and kept any form that was over 0.04 eV lower with no O–O or metal–metal bond. A wider search can still find lower ones. A sputtered or ALD film isn't made so, and its structure may differ.", "known_errors": "At three sites in r²SCAN with a whole hole, a 3×3×3 mesh in place of the four k-points changed the cross-section by 1% on average, and moved the edge and peaks by at most 0.1 eV, though a faint peak can come or go. No larger cell was tried, and no second code has repeated a spectrum.", "lab_check": "Six measured peaks of crystalline β-Ga₂O₃, In₂O₃ and Mg(OH)₂ were compared with our nearest ones. On the scale that we had fixed beforehand, from the highest peaks of ZnO and MgO, r²SCAN's with a whole hole were 1.0 eV off on average, or 30% of the peaks' spacing, which misses our bar of 15%. That matched different peaks of MgO, so after seeing the spectra we set the scale here on ZnO alone. On it the miss is 0.5 eV (15%) with a whole hole in either functional, which is no fresh test. Half a hole does as well on the oxides, but gives no separate first peak in the hydroxide. The heights weren't checked, and we found no measured spectrum of a film like these or of a defect.", "series": "O K edges: added H atoms in amorphous In–Ga–Zn oxide (In:Ga:Zn = 3:2:1)", "cell": {"name": "cell 5, site 109", "atoms_with_no_defect": "In36 Ga24 Zn12 O102", "side_Å": 12.98, "film's_density_g/cm³": 6.15}, "charge": "+1", "hydrogen_is": "a hydroxyl", "atoms_within_4_Å_of_the_defect_or_described_below,_by_their_numbers_in_this_cell,_xyz_in_Å": "H 174: 0.00 0.00 0.00; O 124: -0.81 0.47 0.35; O 74: 1.34 -0.53 -0.92; In 26: -1.30 1.26 -1.65; In 7: -0.10 1.20 2.30; O 166: 0.65 2.16 -1.49; O 152: 0.20 -0.85 2.79; O 159: -1.40 -0.59 -2.52; Ga 45: 2.24 0.89 -1.85; In 11: 0.49 -1.51 -2.68; O 109: 1.43 2.53 1.54; In 13: -1.89 -1.34 2.36; O 158: -0.65 -2.97 -1.41; Ga 39: 0.87 3.31 -0.07; Zn 69: 0.09 -3.41 0.44; Zn 66: 1.95 -1.70 2.31; In 29: 2.90 -1.95 -0.68; O 138: 1.88 -2.96 0.91; O 141: -2.16 0.72 2.88; O 130: 1.24 0.46 -3.44; O 86: -3.36 -1.77 -0.45; O 128: -1.52 -3.25 1.53; O 102: 3.50 1.76 -0.70", "O": "atom 124", "is": "a hydroxyl's O", "neighbours_(and_how_many_O_each_metal_has)": "In at 2.20 Å (6 O), In at 2.21 Å (5 O); H at 1.002 Å", "from_the_defect_Å": 1.0, "in_the_perfect_film": "In at 2.05 Å (4 O), In at 2.11 Å (6 O), In at 2.28 Å (6 O)", "moved_from_there_Å": 0.79, "initial-state_shift_in_r²SCAN_eV": 0.5, "of_which_the_change_from_the_perfect_film_eV": 0.45, "absorption_in_the_perfect_film": {"cross-section_in_Mb_at_every_0.5_eV_from_528_eV": {"r²SCAN, whole hole": "0.00 0.00 0.00 0.00 0.03 0.09 0.21 0.46 0.84 1.21 1.23 0.85 0.58 0.50 0.48 0.51 0.58 0.62 0.61 0.57 0.61 0.65 0.60 0.53 0.46 0.39 0.33 0.30 0.26 0.24 0.22 0.21 0.22 0.26 0.32 0.38 0.41 0.44 0.44 0.43 0.45", "r²SCAN, half a hole": "0.00 0.00 0.00 0.01 0.04 0.12 0.26 0.46 0.78 1.22 1.39 1.08 0.80 0.64 0.58 0.64 0.72 0.74 0.71 0.74 0.81 0.77 0.72 0.69 0.61 0.52 0.43 0.36 0.31 0.28 0.25 0.25 0.27 0.30 0.34 0.38 0.43 0.45 0.43 0.43 0.48", "LAK, whole hole": "0.00 0.00 0.00 0.00 0.04 0.11 0.22 0.49 0.89 1.25 1.19 0.81 0.58 0.53 0.50 0.51 0.55 0.58 0.57 0.54 0.58 0.62 0.56 0.50 0.44 0.38 0.33 0.30 0.26 0.23 0.22 0.20 0.22 0.27 0.33 0.38 0.41 0.43 0.43 0.43 0.45"}, "peaks_in_eV_(and_Mb)": {"r²SCAN, whole hole": "532.7 (1.29), 536.6 (0.62), 538.4 (0.65)", "r²SCAN, half a hole": "532.9 (1.41), 538.0 (0.81)", "LAK, whole hole": "532.7 (1.29), 536.7 (0.58), 538.4 (0.62)"}, "edge_eV": {"r²SCAN, whole hole": 531.1, "r²SCAN, half a hole": 530.97, "LAK, whole hole": 531.07}, "mean_energy_eV": {"r²SCAN, whole hole": 537.93, "r²SCAN, half a hole": 537.86, "LAK, whole hole": 537.87}}, "absorption_with_the_defect": {"cross-section_in_Mb_at_every_0.5_eV_from_528_eV": {"r²SCAN, whole hole": "0.00 0.00 0.00 0.00 0.00 0.00 0.00 0.02 0.09 0.26 0.52 0.80 0.88 0.64 0.47 0.47 0.52 0.65 0.83 0.86 0.77 0.79 1.06 1.28 1.12 0.86 0.72 0.63 0.60 0.58 0.50 0.41 0.34 0.32 0.32 0.32 0.34 0.33 0.33 0.32 0.34", "r²SCAN, half a hole": "0.00 0.00 0.00 0.00 0.00 0.00 0.01 0.05 0.14 0.28 0.52 0.83 0.96 0.75 0.53 0.42 0.37 0.43 0.54 0.60 0.59 0.67 0.90 1.13 1.21 1.28 1.29 1.14 0.99 0.87 0.72 0.56 0.47 0.44 0.40 0.41 0.40 0.40 0.40 0.42 0.42", "LAK, whole hole": "0.00 0.00 0.00 0.00 0.00 0.00 0.00 0.02 0.08 0.25 0.52 0.80 0.88 0.66 0.50 0.50 0.55 0.65 0.80 0.84 0.75 0.75 0.99 1.22 1.12 0.84 0.70 0.62 0.59 0.58 0.52 0.41 0.35 0.33 0.32 0.32 0.33 0.33 0.33 0.32 0.33"}, "peaks_in_eV_(and_Mb)": {"r²SCAN, whole hole": "533.8 (0.90), 537.3 (0.87), 539.5 (1.28)", "r²SCAN, half a hole": "533.9 (0.97), 540.8 (1.31)", "LAK, whole hole": "533.8 (0.89), 537.3 (0.84), 539.6 (1.23)"}, "edge_eV": {"r²SCAN, whole hole": 532.47, "r²SCAN, half a hole": 532.4, "LAK, whole hole": 532.5}, "mean_energy_eV": {"r²SCAN, whole hole": 539.26, "r²SCAN, half a hole": 539.8, "LAK, whole hole": 539.25}}, "change_from_the_perfect_film_eV": {"edge": {"r²SCAN, whole hole": 1.37, "r²SCAN, half a hole": 1.42, "LAK, whole hole": 1.44}, "mean energy": {"r²SCAN, whole hole": 1.32, "r²SCAN, half a hole": 1.94, "LAK, whole hole": 1.38}}, "run_times": ["r²SCAN ground state, with core levels and field gradients, in VASP, 2 runs (174 to 175 atoms): 596 to 797 s each on 16 vCPUs (Intel Xeon).", "r²SCAN single point with a core hole, and its absorption at that density, in VASP, 2 runs (174 to 175 atoms): 2,333 to 3,016 s each on 16 vCPUs (AMD EPYC).", "r²SCAN single point with half a core hole, and its absorption at that density, in VASP, 2 runs (174 to 175 atoms): 2,208 to 2,482 s each on 16 vCPUs (Intel Xeon).", "LAK single point with a core hole, and its absorption at that density, in VASP, 2 runs (174 to 175 atoms): 1,952 to 2,420 s each on 16 vCPUs (Intel Xeon).", "LAK ground state, with core levels and field gradients, in VASP, 2 runs (174 to 175 atoms): 1,084 to 1,257 s each on 16 vCPUs (AMD EPYC)."]}